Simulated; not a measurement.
{"formula": "Mg2IrAl", "space_group": "P6_3/mmc", "property": "optical response and colour of a metal", "method": {"name": "r²SCAN", "program": "dft", "known_error": "In our tests on 21 metals, its reflectance near 633 nm missed the measured one by 4 percentage points in the median, but by 19 to 28 in copper, TiN and AuAl₂, and in an earlier test by 38 in VN."}, "notes": ["The spectrum is that of independent particles, without local fields or spin–orbit coupling. The free electrons' damping isn't calculated, but taken as 0.1 eV. The transitions between bands are smeared by 0.1 eV, and their lifetimes, which would smooth peaks and dips, are left out.", "A reflectance is a flat surface's at normal incidence, and the colour is that of its mirror reflection in daylight. They and ε are means over polarisations. The film is free-standing and has that mean ε, and the sunlight is AM1.5G. The sphere is far smaller than the wavelength, and a value for a range is a mean over photon energy. The dip is the lowest clear local minimum from 390 to 750 nm, and its place is only rough.", "The lowest plasmon is taken as the first energy at which ε₁ rises through zero with an ε₂ under 2, or under 5 if that zero is sharp. The strongest peak of energy loss can lie far higher."], "structure": {"cell": {"a": 4.328, "c": 8.575}, "sites": [["Mg", "4f", "1/3", "2/3", 0.5804], ["Ir", "2c", "1/3", "2/3", 0.25], ["Al", "2b", 0, 0, 0.25]], "relaxed_in": "r²SCAN", "starting_structure": "a calculated one from the Alexandria database"}, "values": {"unscreened_plasma_energy_of_free_electrons_eV": 5.17, "least_unscreened_plasma_energy_over_polarisations_eV": 4.18, "polarisation_of_plasmon_and_onset": "across c", "lowest_plasmon_eV": 4.17, "interband_onset_eV": null, "width_of_clear_window_above_plasmon_eV": 0.0, "reflectance_percent": {"450 nm": 56, "550 nm": 47, "633 nm": 40, "650 nm": 39}, "permittivity_at_633_nm": {"ε1": 3.1, "ε2": 11}, "dip_in_reflectance": {"wavelength_nm": 660, "reflectance_percent": 39}, "interband_ε2": {"0.5 eV": 56, "0.75 eV": 27, "1 eV": 16, "1.25 eV": 17, "1.5 eV": 12, "2 eV": 12, "3 eV": 9.6, "5 eV": 7.5}, "colour_CIELAB": {"L*": 74, "a*": -2, "b*": -8, "C*": 9}, "sunlight_absorbed_by_an_opaque_piece_percent": 41, "daylight_through_a_10_nm_film_percent": 30, "width_of_hyperbolic_range_eV": 0.0, "absorption_of_a_small_sphere_in_water_um2_per_um3": {"400 to 700 nm": 17, "700 to 1350 nm": 9.9}, "mean_interband_ε2_from_800_to_2500_nm": 23}, "ground_state": {"method": "r²SCAN", "program": "dft", "energy_above_hull_meV_per_atom": 0, "magnetic_order": "none"}, "notes_on_the_results": {"notes": ["The free electrons' plasma energy is 5.17 eV (5.6 across c and 4.2 along c). The plasmon is given for light polarised across c, where the crystal conducts best. That polarisation's ε₁ first rises through zero at 1.89 eV, but with an ε₂ of 12 that is too damped to count as a plasmon. The lowest zero that is sharp, or has little loss, is the plasmon at 4.17 eV. By axis, the lowest plasmons are: 4.17 eV (a zero at 1.89 eV is too damped) across c and 1.62 eV along c.", "Up to 8 eV, the mean ε₂ of the transitions between bands has local peaks of 16 at 2.5 eV, 8.5 at 4.8 eV and 5.6 at 7.0 eV. For light polarised across c, the ε₂ of the transitions between bands is already over 1 at 0.3 eV, the lowest energy that is looked at, so no onset is given. It is over 1 at the plasmon, so no clear window, in which it would stay under 1, opens there.", "At 633 nm, by axis, ε is 1.5 + 13i across c and 6.2 + 7.5i along c. Depending on the polarisation, it reflects 44% across c and 31% along c, a contrast of 13 points.", "Between 0.5 and 5 eV, a small sphere of it in water absorbs with its most prominent peak at 3.92 eV, where its cross-section for each volume is 92 μm² per μm³ and ε is −3.0 + 3.3i for the polarisation that absorbs most. The sphere's plasmon needs ε₁ near −3.5 and a small ε₂.", "From 2.22 eV to 3.66 eV, ε₁ is negative for one polarisation and positive for another, and that is the widest of several such stretches. But to count as hyperbolic it has to be larger in size than ε₂ in both, and no such range is 0.05 eV wide. Within that stretch it comes nearest at 3.12 eV, where ε is −6.4 + 9.4i across c and 2.4 + 8.7i along c."]}, "run_times": {"this_property": ["r²SCAN single point with independent-particle optics (8 atoms, 500 k-points, 94 bands, k·p interpolation between the k-points): 61 s on 4 vCPUs (AMD EPYC)."]}}